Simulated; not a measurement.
{"material": "amorphous GaNdO₃ on Si", "family": "amorphous insulators on silicon, germanium and other cubic channels", "design": {"channel": "Si", "host": "Nd", "guest": "Ga", "share": 0.5, "nitrogen": 0}, "what": "one cell of amorphous GaNdO₃", "formula": "Ga21Nd21O63", "method": "Quenched from the melt with the learned potential PET-MAD, which also gave the vibrations, and relaxed with its cell in r²SCAN (our DFT code). The gap with vibrations is from one snapshot, so its difference from the gap at rest is noisy. A gap is at Γ. It passes over one filled level for every 20 anions, and up to as many empty ones that are spread over fewer than ten atoms. The optical permittivity is from r²SCAN in VASP.", "check_against_measurements": {"summary": "This method failed its check, against internal photoemission from one group on 12 channels and photoemission from seven groups on silicon. Between channels, a change in the insulator's conduction edge over the channel's valence edge was 0.68 eV off (root mean square), where 0.5 was allowed and predicting no change gives 0.70. A change of insulator was 0.69 eV off for electrons, against 0.64, and 0.87 for holes, against 0.92. Without silica, both were about twice as far off as predicting no change. Against internal photoemission, the conduction edges of insulators other than silica lay 0.5 eV too low on silicon, on average, and 0.5 eV too high on germanium. Barriers for holes were 0.7 eV too high on average, and Al₂O₃'s and HfO₂'s on silicon 0.9 to 2.3 eV too high. Nine of the alloy channels weren't compared, SiGe among them. The channel's gap, which the barrier for electrons subtracts, is unchecked, as are the density, the permittivity and the bonds.", "properties": {}}, "known_limit": "Where our DFT code holds a lanthanide's 4f shell in the core, it uses pslibrary's PAW files with an added f projector. That projector was set by agreement with VASP, so a repeat in VASP isn't wholly independent.", "caveats": ["The learned potential treated Nd as La. DFT has Nd with its 4f shell in the core, so the edges leave out any 4f levels.", "By our own rule, a cell is partly crystallised if its cations' strongest Bragg peak is over half a perfect crystal's. Glassy ones have 0.15 to 0.4 of it, and some lie between.", "The hybrid's gaps of these glasses can miss those of real films by about 2 eV either way. Silica's is 9.9 eV against a measured 8.9 (Afanas'ev and Stesmans, 2000)."], "quench_ps": 13.8, "partly_crystallised": false, "density_g_cm3": 5.838, "optical_permittivity_zz": 3.669, "gap_ev": {"r2scan": 3.367, "hse06": 4.384, "dielectric_dependent_pbe0": 5.324, "dielectric_dependent_pbe0_with_vibrations": 5.037}, "cations": {"Ga": {"anions_around": 4.095, "median_bond_angstrom": 1.847}, "Nd": {"anions_around": 6.524, "median_bond_angstrom": 2.432}}, "largest_force_left_ev_angstrom": 0.028, "structure_from_learned_potential": {"lattice_angstrom": [[11.779, 0.0, 0.0], [0.0, 11.779, 0.0], [0.0, 0.0, 11.779]], "sites_fractional": [["O", 0.6825, 0.6135, 0.0886], ["O", 0.7284, 0.971, 0.2164], ["O", 0.3447, 0.8488, 0.1665], ["O", 0.3936, 0.1897, 0.874], ["O", 0.1055, 0.9541, 0.1455], ["O", 0.986, 0.1614, 0.5949], ["Nd", 0.6354, 0.3515, 0.7895], ["Nd", 0.3748, 0.6966, 0.2911], ["Nd", 0.9, 0.0796, 0.7913], ["O", 0.6369, 0.1997, 0.9503], ["Ga", 0.7696, 0.2297, 0.0234], ["O", 0.9313, 0.9055, 0.659], ["O", 0.7451, 0.9587, 0.8301], ["Nd", 0.7612, 0.8178, 0.7039], ["Nd", 0.2174, 0.0783, 0.9297], ["O", 0.649, 0.3541, 0.5692], ["Ga", 0.9029, 0.5489, 0.3329], ["Nd", 0.8632, 0.3208, 0.5597], ["O", 0.8944, 0.7082, 0.8132], ["O", 0.1751, 0.5363, 0.0444], ["Ga", 0.0322, 0.5428, 0.5582], ["Ga", 0.6573, 0.6427, 0.24], ["Ga", 0.9412, 0.3512, 0.8882], ["O", 0.6706, 0.7358, 0.5461], ["O", 0.301, 0.3562, 0.0458], ["O", 0.5757, 0.7761, 0.26], ["Ga", 0.1816, 0.4055, 0.9456], ["O", 0.3491, 0.0909, 0.0787], ["O", 0.5192, 0.144, 0.5034], ["O", 0.5567, 0.5575, 0.3314], ["Ga", 0.5937, 0.9097, 0.1714], ["O", 0.5078, 0.0081, 0.2658], ["O", 0.5037, 0.5762, 0.6339], ["O", 0.1638, 0.699, 0.2207], ["Nd", 0.0762, 0.8063, 0.7879], ["O", 0.9502, 0.5435, 0.1798], ["Ga", 0.1062, 0.0448, 0.2757], ["O", 0.4136, 0.3883, 0.4552], ["O", 0.5495, 0.9176, 0.0248], ["Ga", 0.4725, 0.4287, 0.3165], ["O", 0.7208, 0.5274, 0.7693], ["O", 0.2175, 0.8848, 0.6359], ["O", 0.5453, 0.4282, 0.9565], ["Nd", 0.9521, 0.3083, 0.2023], ["Ga", 0.8699, 0.5618, 0.7557], ["Ga", 0.5656, 0.5768, 0.9858], ["Ga", 0.1171, 0.8027, 0.1035], ["O", 0.1865, 0.8009, 0.9641], ["O", 0.2106, 0.1879, 0.7166], ["O", 0.5042, 0.2933, 0.2493], ["Nd", 0.2814, 0.0345, 0.5028], ["O", 0.2707, 0.0697, 0.3081], ["Ga", 0.5017, 0.2974, 0.5457], ["Nd", 0.5598, 0.8655, 0.4628], ["O", 0.6524, 0.1554, 0.7197], ["O", 0.073, 0.3941, 0.5849], ["O", 0.3432, 0.7044, 0.763], ["O", 0.9718, 0.5022, 0.8596], ["O", 0.9418, 0.0586, 0.2885], ["O", 0.1063, 0.193, 0.2131], ["O", 0.9614, 0.7775, 0.0702], ["O", 0.4384, 0.3378, 0.6822], ["Nd", 0.385, 0.7968, 0.9788], ["Ga", 0.5023, 0.6897, 0.7359], ["O", 0.3576, 0.9493, 0.8406], ["O", 0.8436, 0.3701, 0.0113], ["O", 0.5622, 0.693, 0.8787], ["O", 0.1149, 0.418, 0.2642], ["Nd", 0.4702, 0.2542, 0.0487], ["O", 0.0755, 0.2935, 0.9459], ["Ga", 0.1215, 0.245, 0.6005], ["Nd", 0.6698, 0.5522, 0.519], ["O", 0.2572, 0.4202, 0.8107], ["Nd", 0.1564, 0.763, 0.4687], ["O", 0.8798, 0.5361, 0.601], ["O", 0.0192, 0.611, 0.4166], ["O", 0.291, 0.6284, 0.46], ["Nd", 0.2526, 0.2866, 0.2975], ["Nd", 0.9147, 0.0107, 0.4798], ["O", 0.4302, 0.6149, 0.0685], ["O", 0.1189, 0.646, 0.6355], ["Ga", 0.6606, 0.1135, 0.5746], ["O", 0.1076, 0.961, 0.4212], ["Nd", 0.6516, 0.1498, 0.3055], ["O", 0.7606, 0.23, 0.1779], ["O", 0.5045, 0.8455, 0.6777], ["O", 0.7068, 0.9659, 0.5501], ["O", 0.8578, 0.2906, 0.7718], ["O", 0.8735, 0.4005, 0.3739], ["Ga", 0.3269, 0.5028, 0.0918], ["Ga", 0.3612, 0.999, 0.2035], ["Nd", 0.564, 0.0304, 0.8553], ["Ga", 0.1088, 0.5545, 0.195], ["O", 0.3631, 0.8572, 0.4324], ["Ga", 0.3473, 0.8564, 0.7144], ["Nd", 0.3111, 0.5281, 0.6252], ["O", 0.7708, 0.1657, 0.4702], ["O", 0.3424, 0.4878, 0.2464], ["O", 0.2078, 0.2161, 0.4755], ["Nd", 0.8956, 0.9738, 0.1134], ["Ga", 0.3247, 0.2818, 0.7713], ["O", 0.8792, 0.1251, 0.9876], ["Nd", 0.8747, 0.6162, 0.0105], ["O", 0.0569, 0.9881, 0.8609], ["O", 0.7743, 0.6332, 0.3393]]}, "structure_after_r2scan": {"lattice_angstrom": [[11.513, 0.025, -0.226], [0.025, 11.787, 0.075], [-0.226, 0.075, 11.535]], "sites_fractional": [["O", 0.689, 0.6117, 0.0991], ["O", 0.7369, 0.9734, 0.223], ["O", 0.3427, 0.8552, 0.161], ["O", 0.3608, 0.1753, 0.8908], ["O", 0.1031, 0.9521, 0.1462], ["O", 0.9801, 0.1596, 0.6014], ["Nd", 0.6437, 0.3645, 0.7912], ["Nd", 0.367, 0.6933, 0.2829], ["Nd", 0.8901, 0.0881, 0.7918], ["O", 0.6312, 0.2103, 0.938], ["Ga", 0.7647, 0.2346, 0.0261], ["O", 0.9316, 0.9228, 0.6644], ["O", 0.7419, 0.9532, 0.8408], ["Nd", 0.7729, 0.8263, 0.7113], ["Nd", 0.1819, 0.1129, 0.9908], ["O", 0.6577, 0.3644, 0.5688], ["Ga", 0.9019, 0.5477, 0.335], ["Nd", 0.8578, 0.3163, 0.5615], ["O", 0.9149, 0.7116, 0.8061], ["O", 0.1681, 0.5372, 0.0341], ["Ga", 0.0327, 0.5402, 0.5619], ["Ga", 0.6555, 0.64, 0.2492], ["Ga", 0.9439, 0.3469, 0.8934], ["O", 0.6189, 0.7267, 0.61], ["O", 0.2982, 0.3613, 0.0314], ["O", 0.5712, 0.772, 0.2631], ["Ga", 0.1714, 0.418, 0.9185], ["O", 0.3535, 0.1204, 0.1175], ["O", 0.5283, 0.1558, 0.4881], ["O", 0.554, 0.5536, 0.3426], ["Ga", 0.5998, 0.9087, 0.1801], ["O", 0.5135, 0.9934, 0.2889], ["O", 0.5285, 0.5214, 0.6745], ["O", 0.1656, 0.6918, 0.216], ["Nd", 0.0831, 0.8324, 0.7924], ["O", 0.9442, 0.5554, 0.1824], ["Ga", 0.1061, 0.0462, 0.28], ["O", 0.4067, 0.3888, 0.4723], ["O", 0.5489, 0.9351, 0.032], ["Ga", 0.4591, 0.4291, 0.3279], ["O", 0.7545, 0.5342, 0.8342], ["O", 0.2097, 0.8823, 0.6392], ["O", 0.5472, 0.432, 0.9549], ["Nd", 0.9458, 0.2875, 0.2214], ["Ga", 0.891, 0.5626, 0.7631], ["Ga", 0.5694, 0.5773, 0.9911], ["Ga", 0.1186, 0.8012, 0.0986], ["O", 0.1945, 0.7942, 0.9616], ["O", 0.2412, 0.187, 0.6521], ["O", 0.4859, 0.2956, 0.2531], ["Nd", 0.2734, 0.0345, 0.5126], ["O", 0.2694, 0.0635, 0.3172], ["Ga", 0.5088, 0.2956, 0.5552], ["Nd", 0.539, 0.8666, 0.4644], ["O", 0.6802, 0.1465, 0.7133], ["O", 0.0608, 0.3891, 0.5836], ["O", 0.3807, 0.708, 0.7089], ["O", 0.0014, 0.4923, 0.8647], ["O", 0.9452, 0.0845, 0.282], ["O", 0.1129, 0.1801, 0.1663], ["O", 0.9569, 0.7838, 0.0604], ["O", 0.4666, 0.2918, 0.7054], ["Nd", 0.3978, 0.8032, 0.9813], ["Ga", 0.5339, 0.6629, 0.7342], ["O", 0.3908, 0.9292, 0.8357], ["O", 0.8628, 0.3629, 0.026], ["O", 0.5652, 0.6977, 0.8853], ["O", 0.1083, 0.4035, 0.2489], ["Nd", 0.4698, 0.2642, 0.0429], ["O", 0.0888, 0.2813, 0.9171], ["Ga", 0.1152, 0.2446, 0.5691], ["Nd", 0.6689, 0.5532, 0.5229], ["O", 0.2592, 0.4108, 0.7874], ["Nd", 0.1635, 0.7591, 0.4735], ["O", 0.8716, 0.5348, 0.6065], ["O", 0.0209, 0.6124, 0.4204], ["O", 0.3009, 0.6213, 0.4544], ["Nd", 0.2568, 0.2712, 0.2676], ["Nd", 0.9137, 0.0155, 0.4782], ["O", 0.431, 0.6163, 0.0708], ["O", 0.1321, 0.6353, 0.6394], ["Ga", 0.6613, 0.0986, 0.5686], ["O", 0.0951, 0.9492, 0.4196], ["Nd", 0.6381, 0.1511, 0.3066], ["O", 0.7375, 0.2441, 0.1781], ["O", 0.4551, 0.9582, 0.6127], ["O", 0.7105, 0.9519, 0.5381], ["O", 0.8499, 0.2983, 0.7742], ["O", 0.8714, 0.4002, 0.3773], ["Ga", 0.3227, 0.5045, 0.0843], ["Ga", 0.3644, 0.9969, 0.2157], ["Nd", 0.5598, 0.0411, 0.8487], ["Ga", 0.1069, 0.5459, 0.1899], ["O", 0.3446, 0.8452, 0.4203], ["Ga", 0.3607, 0.8635, 0.6972], ["Nd", 0.3206, 0.5277, 0.6229], ["O", 0.7693, 0.1627, 0.4629], ["O", 0.3317, 0.4872, 0.2436], ["O", 0.1522, 0.2028, 0.4246], ["Nd", 0.8955, 0.9715, 0.1082], ["Ga", 0.3232, 0.2649, 0.7661], ["O", 0.8736, 0.1278, 0.9922], ["Nd", 0.8706, 0.6153, 0.007], ["O", 0.053, 0.0026, 0.8792], ["O", 0.7719, 0.6351, 0.3606]]}, "run_times": ["r²SCAN and HSE06 on the channel's crystal in our DFT code (8 atoms): 26 s on 16 vCPUs (Intel Xeon).", "melt, quench and vibrations of the glass with PET-MAD, 6 runs (105 atoms): 993 to 2,172 s each on 4 vCPUs (AMD EPYC, Intel Xeon).", "r²SCAN relaxation of the glass in our DFT code, 6 runs (105 atoms): 308 to 794 s each on 16 vCPUs (AMD EPYC, Intel Xeon).", "levels of the glass in our DFT code, once with HSE06 and twice with dielectric-dependent PBE0, 6 runs (105 atoms): 303 to 572 s each on 16 vCPUs (AMD EPYC, Intel Xeon).", "melt and quench of the insulator on the channel with PET-MAD, 10 runs (219 atoms): 493 to 1,803 s each on 16 vCPUs (AMD EPYC, Intel Xeon).", "r²SCAN relaxation of the stack in our DFT code, 10 runs (219 atoms): 179 to 443 s each on 16 vCPUs (Intel Xeon)."]}